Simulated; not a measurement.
{"series": "Binding of Cl⁻, to give M(II) with 2 × chloride, at a net charge of 0", "what_changes": "the element M", "about": "These values are gathered from the members' own records, and the series may have further members that aren't given here. A pair of members is compared in the methods that have both. The methods disagree on it if two put it in opposite orders, each by more than any stated margin, and it's otherwise too close to tell if one is within that margin. Signs are counted likewise. A percentage is null where the mean size is within the margin. Agreement between methods doesn't show that they're right.", "quantities": [{"quantity": "log₁₀ K of binding, with 12 outer waters", "methods_and_checks": ["Single points in def2-TZVPD and SMD water, with any CCSD(T) in a local approximation (DLPNO) and near its basis limit, on B3LYP-D4's structures and vibrations of the lowest forms that a learned potential proposed, at 25 °C. Any CCSD(T) has ωB97M-V's outer waters. All methods share their arrangements, which scatter by about 6 kJ/mol a solute, so small differences between members may be chance. Against 553 binding constants that were measured, or follow from measured constants, ωB97M-V's values with 12 outer waters were 2.5 powers of ten off on average (50% of their mean size), with a mean error of +1.8. The other methods' average misses were: PBE0-D3(BJ) 3.3, r²SCAN-D4 2.9, CCSD(T) 2.5 (on 131). Between like-charged cases that differ only in the ion or the ligand, the 2741 changes were off by 67% of their measured mean size, and 92% of the 1754 of a power of ten or more had the right sign. Within one oxidation state, the 2708 changes were off by 67% of their measured mean size, and 92% of the 1736 of a power of ten or more had the right sign. The check of ωB97M-V, whose marks were 2 powers of ten, 50% and 85%, was missed."], "members": [{"member": "Mn", "note": "[MnCl(H₂O)₅]⁺ + Cl⁻ ⇌ [MnCl₂(H₂O)₄] + H₂O.", "ωB97M-V": 1.3, "PBE0-D3(BJ)": 1.3, "r²SCAN-D4": 0.8}, {"member": "Fe", "note": "[FeCl(H₂O)₅]⁺ + Cl⁻ ⇌ [FeCl₂(H₂O)₄] + H₂O.", "ωB97M-V": 0.5, "PBE0-D3(BJ)": 0.8, "r²SCAN-D4": 0.6}, {"member": "Co", "note": "[CoCl(H₂O)₅]⁺ + Cl⁻ ⇌ [CoCl₂(H₂O)₄] + H₂O.", "ωB97M-V": -1.4, "PBE0-D3(BJ)": -1.4, "r²SCAN-D4": -1.8}, {"member": "Ni", "note": "[NiCl(H₂O)₅]⁺ + Cl⁻ ⇌ [NiCl₂(H₂O)₄] + H₂O.", "ωB97M-V": -1.7, "PBE0-D3(BJ)": -0.6, "r²SCAN-D4": -1.0}, {"member": "Zn", "note": "[ZnCl(H₂O)₅]⁺ + Cl⁻ ⇌ [ZnCl₂(H₂O)₂] + 3 H₂O.", "ωB97M-V": 1.0, "PBE0-D3(BJ)": 4.1, "r²SCAN-D4": 1.0, "CCSD(T)": 4.5}, {"member": "Ge", "note": "[GeCl(H₂O)₂]⁺ + Cl⁻ ⇌ [GeCl₂(H₂O)] + H₂O.", "ωB97M-V": -1.4, "PBE0-D3(BJ)": -0.7, "r²SCAN-D4": -1.4, "CCSD(T)": 0.4}, {"member": "Pd", "note": "[PdCl(H₂O)₃]⁺ + Cl⁻ ⇌ [PdCl₂(H₂O)₂] + H₂O.", "ωB97M-V": 2.8, "PBE0-D3(BJ)": 4.2, "r²SCAN-D4": 3.4, "CCSD(T)": 4.5}, {"member": "Cd", "note": "[CdCl(H₂O)₅]⁺ + Cl⁻ ⇌ [CdCl₂(H₂O)₄] + H₂O.", "ωB97M-V": -2.3, "PBE0-D3(BJ)": -2.1, "r²SCAN-D4": -2.6, "CCSD(T)": -1.4}, {"member": "Sn", "note": "[SnCl(H₂O)₃]⁺ + Cl⁻ ⇌ [SnCl₂(H₂O)] + 2 H₂O.", "ωB97M-V": 0.9, "PBE0-D3(BJ)": 2.8, "r²SCAN-D4": 0.9, "CCSD(T)": 3.2}, {"member": "Pt", "note": "[PtCl(H₂O)₃]⁺ + Cl⁻ ⇌ [PtCl₂(H₂O)₂] + H₂O.", "ωB97M-V": 3.5, "PBE0-D3(BJ)": 3.2, "r²SCAN-D4": 3.5, "CCSD(T)": 5.5}, {"member": "Pb", "note": "[PbCl(H₂O)₃]⁺ + Cl⁻ ⇌ [PbCl₂(H₂O)] + 2 H₂O.", "ωB97M-V": -2.6, "PBE0-D3(BJ)": -0.6, "r²SCAN-D4": -2.4, "CCSD(T)": -0.7}], "agreement": {"margin": 0.5, "all methods": {"on_each_member's_sign": {"agree": 9, "disagree": 0, "too_close_to_tell": 2}, "on_each_pair's_order": {"agree": 38, "disagree": 3, "too_close_to_tell": 14}}, "PBE0-D3(BJ) against ωB97M-V": {"on_each_member's_sign": {"agree": 10, "disagree": 0, "too_close_to_tell": 1}, "on_each_pair's_order": {"agree": 38, "disagree": 3, "too_close_to_tell": 14}, "mean_difference": 0.945, "mean_absolute_difference_as_percent_of_the_mean_size": 56.7, "mean_absolute_difference_in_changes_between_members_as_percent_of_their_mean_size": 50.6}, "r²SCAN-D4 against ωB97M-V": {"on_each_member's_sign": {"agree": 10, "disagree": 0, "too_close_to_tell": 1}, "on_each_pair's_order": {"agree": 44, "disagree": 0, "too_close_to_tell": 11}, "mean_difference": 0.0364, "mean_absolute_difference_as_percent_of_the_mean_size": 14.4, "mean_absolute_difference_in_changes_between_members_as_percent_of_their_mean_size": 17.5}, "CCSD(T) against ωB97M-V": {"on_each_member's_sign": {"agree": 6, "disagree": 0, "too_close_to_tell": 1}, "on_each_pair's_order": {"agree": 18, "disagree": 0, "too_close_to_tell": 3}, "mean_difference": 2.01, "mean_absolute_difference_as_percent_of_the_mean_size": 97.2, "mean_absolute_difference_in_changes_between_members_as_percent_of_their_mean_size": 29.8}}}, {"quantity": "log₁₀ K of binding, with no outer waters", "methods_and_checks": ["Single points in def2-TZVPD and SMD water, with any CCSD(T) in a local approximation (DLPNO) and near its basis limit, on B3LYP-D4's structures and vibrations of the lowest forms that a learned potential proposed, at 25 °C. Each species' form was chosen by ωB97M-V, allowing for outer waters, and so needn't be its lowest without them, or in another method. Against 553 binding constants that were measured, or follow from measured constants, ωB97M-V's values with no outer waters were 9.3 powers of ten off on average (185% of their mean size), with a mean error of +9.3. The other methods' average misses were: PBE0-D3(BJ) 10.0, r²SCAN-D4 10.1, LC-ωPBE-D3(BJ) 10.4, CCSD(T) 9.1 (on 188). Between like-charged cases that differ only in the ion or the ligand, the 2741 changes were off by 121% of their measured mean size, and 93% of the 1754 of a power of ten or more had the right sign. Within one oxidation state, the 2708 changes were off by 120% of their measured mean size, and 93% of the 1736 of a power of ten or more had the right sign. The check of ωB97M-V, whose marks were 2 powers of ten, 50% and 85%, was missed."], "members": [{"member": "Mn", "note": "[MnCl(H₂O)₅]⁺ + Cl⁻ ⇌ [MnCl₂(H₂O)₄] + H₂O.", "ωB97M-V": 5.9, "PBE0-D3(BJ)": 6.2, "r²SCAN-D4": 6.4, "LC-ωPBE-D3(BJ)": 6.3}, {"member": "Fe", "note": "[FeCl(H₂O)₅]⁺ + Cl⁻ ⇌ [FeCl₂(H₂O)₄] + H₂O.", "ωB97M-V": 5.2, "PBE0-D3(BJ)": 5.7, "r²SCAN-D4": 5.8, "LC-ωPBE-D3(BJ)": 5.7}, {"member": "Co", "note": "[CoCl(H₂O)₅]⁺ + Cl⁻ ⇌ [CoCl₂(H₂O)₄] + H₂O.", "ωB97M-V": 6.4, "PBE0-D3(BJ)": 6.8, "r²SCAN-D4": 7.0, "LC-ωPBE-D3(BJ)": 6.9}, {"member": "Ni", "note": "[NiCl(H₂O)₅]⁺ + Cl⁻ ⇌ [NiCl₂(H₂O)₄] + H₂O.", "ωB97M-V": 5.3, "PBE0-D3(BJ)": 5.8, "r²SCAN-D4": 6.1, "LC-ωPBE-D3(BJ)": 5.8}, {"member": "Zn", "note": "[ZnCl(H₂O)₅]⁺ + Cl⁻ ⇌ [ZnCl₂(H₂O)₂] + 3 H₂O.", "ωB97M-V": 10.2, "PBE0-D3(BJ)": 12.1, "r²SCAN-D4": 10.0, "LC-ωPBE-D3(BJ)": 13.0, "CCSD(T)": 13.7}, {"member": "Ge", "note": "[GeCl(H₂O)₂]⁺ + Cl⁻ ⇌ [GeCl₂(H₂O)] + H₂O.", "ωB97M-V": 11.7, "PBE0-D3(BJ)": 13.4, "r²SCAN-D4": 13.4, "LC-ωPBE-D3(BJ)": 12.5, "CCSD(T)": 13.6}, {"member": "Pd", "note": "[PdCl(H₂O)₃]⁺ + Cl⁻ ⇌ [PdCl₂(H₂O)₂] + H₂O.", "ωB97M-V": 13.6, "PBE0-D3(BJ)": 14.9, "r²SCAN-D4": 15.1, "LC-ωPBE-D3(BJ)": 13.9, "CCSD(T)": 15.4}, {"member": "Cd", "note": "[CdCl(H₂O)₅]⁺ + Cl⁻ ⇌ [CdCl₂(H₂O)₄] + H₂O.", "ωB97M-V": 8.1, "PBE0-D3(BJ)": 8.6, "r²SCAN-D4": 8.6, "LC-ωPBE-D3(BJ)": 8.4, "CCSD(T)": 9.0}, {"member": "Sn", "note": "[SnCl(H₂O)₃]⁺ + Cl⁻ ⇌ [SnCl₂(H₂O)] + 2 H₂O.", "ωB97M-V": 10.0, "PBE0-D3(BJ)": 11.3, "r²SCAN-D4": 10.7, "LC-ωPBE-D3(BJ)": 11.1, "CCSD(T)": 12.3}, {"member": "Pt", "note": "[PtCl(H₂O)₃]⁺ + Cl⁻ ⇌ [PtCl₂(H₂O)₂] + H₂O.", "ωB97M-V": 14.6, "PBE0-D3(BJ)": 15.8, "r²SCAN-D4": 16.0, "LC-ωPBE-D3(BJ)": 14.9, "CCSD(T)": 16.6}, {"member": "Pb", "note": "[PbCl(H₂O)₃]⁺ + Cl⁻ ⇌ [PbCl₂(H₂O)] + 2 H₂O.", "ωB97M-V": 8.6, "PBE0-D3(BJ)": 9.8, "r²SCAN-D4": 9.2, "LC-ωPBE-D3(BJ)": 9.4, "CCSD(T)": 10.5}], "agreement": {"margin": 0.5, "all methods": {"on_each_member's_sign": {"agree": 11, "disagree": 0}, "on_each_pair's_order": {"agree": 48, "disagree": 1, "too_close_to_tell": 6}}, "PBE0-D3(BJ) against ωB97M-V": {"on_each_member's_sign": {"agree": 11, "disagree": 0}, "on_each_pair's_order": {"agree": 49, "disagree": 0, "too_close_to_tell": 6}, "mean_difference": 0.982, "mean_absolute_difference_as_percent_of_the_mean_size": 10.8, "mean_absolute_difference_in_changes_between_members_as_percent_of_their_mean_size": 16.7}, "r²SCAN-D4 against ωB97M-V": {"on_each_member's_sign": {"agree": 11, "disagree": 0}, "on_each_pair's_order": {"agree": 50, "disagree": 0, "too_close_to_tell": 5}, "mean_difference": 0.791, "mean_absolute_difference_as_percent_of_the_mean_size": 9.1, "mean_absolute_difference_in_changes_between_members_as_percent_of_their_mean_size": 15.6}, "LC-ωPBE-D3(BJ) against ωB97M-V": {"on_each_member's_sign": {"agree": 11, "disagree": 0}, "on_each_pair's_order": {"agree": 49, "disagree": 0, "too_close_to_tell": 6}, "mean_difference": 0.755, "mean_absolute_difference_as_percent_of_the_mean_size": 8.3, "mean_absolute_difference_in_changes_between_members_as_percent_of_their_mean_size": 16.8}, "CCSD(T) against ωB97M-V": {"on_each_member's_sign": {"agree": 7, "disagree": 0}, "on_each_pair's_order": {"agree": 18, "disagree": 0, "too_close_to_tell": 3}, "mean_difference": 2.04, "mean_absolute_difference_as_percent_of_the_mean_size": 18.6, "mean_absolute_difference_in_changes_between_members_as_percent_of_their_mean_size": 28.5}}}, {"quantity": "the product's shortest bond from the centre to that ligand, in Å", "methods_and_checks": ["B3LYP-D4 in C-PCM water, with no outer waters. Each species' form was chosen by ωB97M-V, allowing for outer waters, and so needn't be its lowest without them, or in another method."], "members": [{"member": "Mn", "note": "In [MnCl₂(H₂O)₄].", "B3LYP-D4": 2.454}, {"member": "Fe", "note": "In [FeCl₂(H₂O)₄].", "B3LYP-D4": 2.38}, {"member": "Co", "note": "In [CoCl₂(H₂O)₄].", "B3LYP-D4": 2.391}, {"member": "Ni", "note": "In [NiCl₂(H₂O)₄].", "B3LYP-D4": 2.387}, {"member": "Zn", "note": "In [ZnCl₂(H₂O)₂].", "B3LYP-D4": 2.24}, {"member": "Ge", "note": "In [GeCl₂(H₂O)].", "B3LYP-D4": 2.307}, {"member": "Pd", "note": "In [PdCl₂(H₂O)₂].", "B3LYP-D4": 2.289}, {"member": "Cd", "note": "In [CdCl₂(H₂O)₄].", "B3LYP-D4": 2.508}, {"member": "Sn", "note": "In [SnCl₂(H₂O)].", "B3LYP-D4": 2.513}, {"member": "Pt", "note": "In [PtCl₂(H₂O)₂].", "B3LYP-D4": 2.295}, {"member": "Pb", "note": "In [PbCl₂(H₂O)].", "B3LYP-D4": 2.659}]}]}